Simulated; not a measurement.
{"formula": "K2LiInMo3O12", "space_group": "P2_1", "property": "orbital make-up of the electronic states", "method": {"name": "r²SCAN, with Löwdin's projections of the states", "program": "our DFT code", "known_error": "In our tests on 61 crystals, our DFT code and VASP agreed within 0.05 eV on a centre and 1 point on a share nine times in ten, but another choice of orbitals often changes a share by 10 to 60% of itself, and typically moves a centre by 0.1 eV, or by 0.3 for an early metal's d and 0.7 for a metal's p."}, "notes": ["Our DFT code projects the states on free atoms' orbitals, made orthogonal by Löwdin's method, and our own script averages over energy, so counts and shares are approximate.", "A shell's centre is the mean energy of the middle 80% of its filled states, over all its element's atoms, and its marks are the means around their 10% and 90% points. Its count includes its share of the bonds, so a formally empty shell has one too.", "What a shell has below the lowest energy that is counted, as in the 2s bands of N, O and F, is left out, so its count can be short.", "Energies are from the valence-band top, and states are counted down to −12 eV, or −17 for K 3p and In 5s. A shell may have gaps between its marks, so its centre is a mean and needn't be a level. Weight in a distant band can pull a mark far out, and the centre too.", "The shares of the highest filled and the lowest empty state are means over any states that are degenerate with them. Those within 0.3 eV can differ, since a flatter band nearby can outweigh that state.", "The rest of the states lies in shells that aren't named, such as most elements' outer s, or in no orbital, as between the atoms. Most metals' empty p shells aren't projected on, so their neighbours' counts and shares take in part of that weight.", "These states are calculated without spin–orbit coupling, which would split In 5p.", "The remaining notes are on the crystal's structure and ground state.", "In a wide-gap oxide of Ti, V, Nb, Ta, Mo or W, the gap in r²SCAN is typically 0 to 15% below the measured edge of absorption, by our tests."], "caution": "The crystal's structure or ground state is in some doubt; see the notes after the results.", "structure": {"cell": {"a": 7.009, "b": 9.278, "c": 10.191, "beta": 107.4}, "sites": [["K", "2a", 0.0941, -0.0567, 0.0927], ["K", "2a", 0.3351, 0.5, 0.7068], ["Li", "2a", 0.4546, 0.1503, 0.6298], ["In", "2a", 0.2238, 0.9072, 0.7604], ["Mo", "2a", 0.0709, 0.7145, 0.4256], ["Mo", "2a", 0.3021, 0.3285, 0.3119], ["Mo", "2a", 0.4513, 0.2176, 0.9545], ["O", "2a", 0.0322, 0.8749, 0.3343], ["O", "2a", 0.0633, 0.3974, 0.2095], ["O", "2a", 0.122, 0.7469, 0.6059], ["O", "2a", 0.1438, 0.0987, 0.6378], ["O", "2a", 0.2824, 0.6276, 0.4078], ["O", "2a", 0.2808, 0.3505, 0.9596], ["O", "2a", 0.3221, 0.3071, 0.4861], ["O", "2a", 0.3355, 0.727, 0.8946], ["O", "2a", 0.3331, 0.0432, 0.9399], ["O", "2a", 0.3293, 0.1594, 0.247], ["O", "2a", 0.4671, 0.7546, 0.1888], ["O", "2a", 0.4926, 0.9372, 0.7049]], "relaxed_in": "r²SCAN", "starting_structure": "a measured one from the Crystallography Open Database"}, "values": {"filled_shells": {"K 3p": {"electrons_per_atom": 6.0, "centre_eV": -10.65, "lower_mark_eV": -10.8, "upper_mark_eV": -10.5}, "In 5s": {"electrons_per_atom": 0.5, "centre_eV": -4.99, "lower_mark_eV": -5.6, "upper_mark_eV": -2.3}, "In 5p": {"electrons_per_atom": 0.7, "centre_eV": -3.38, "lower_mark_eV": -4.2, "upper_mark_eV": -1.0}, "Mo 4d": {"electrons_per_atom": 3.4, "centre_eV": -3.25, "lower_mark_eV": -4.2, "upper_mark_eV": -2.5}, "O 2p": {"electrons_per_atom": 4.8, "centre_eV": -1.59, "lower_mark_eV": -3.7, "upper_mark_eV": -0.2}}, "shares_within_0.3_eV_of_the_valence_band_top_percent": {"O 2p": 98, "the rest": 2}, "shares_within_0.3_eV_of_the_conduction_band_bottom_percent": {"Mo 4d": 51, "O 2p": 29, "In 5s": 11, "In 5p": 1, "the rest": 8}, "shares_of_the_highest_filled_state_percent": {"O 2p": 98, "the rest": 2}, "shares_of_the_lowest_empty_state_percent": {"Mo 4d": 49, "O 2p": 28, "In 5s": 13, "the rest": 10}}, "ground_state": {"method": "r²SCAN", "program": "our DFT code", "energy_above_hull_meV_per_atom": 0, "magnetic_order": "none"}, "notes_on_the_results": {"notes": ["The highest energy at which K 3p holds most of the states is −10.50 eV, and the next band begins 5.05 eV above that.", "The remaining notes are on the crystal's structure and ground state.", "The crystal's relaxation moved far from the starting structure."]}, "run_times": {"this_property": ["Our DFT code, r²SCAN single point with density of states (38 atoms, 36 k-points, 324-point k-mesh for the density of states): 4.0 min on 16 vCPUs (AMD EPYC)."]}}